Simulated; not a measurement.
{"formula": "C17H16N2S", "space_group": "P-1", "property": "spin–orbit splittings at the band edges", "method": {"name": "r²SCAN with spin–orbit coupling", "program": "dft", "known_error": "In our tests on 11 semiconductors with no atom heavier than tellurium, r²SCAN's split-off energies were typically 5% under the measured ones (in Carrier and Wei, arXiv:cond-mat/0403409), while its gaps are usually too narrow, and its spin splittings have had only one test against measurement (Sakano et al., arXiv:1205.3005)."}, "notes": ["The bands, and so the gap, were made self-consistent with spin–orbit coupling, with no atom moved.", "The crystal has an inversion, which with time reversal keeps every level twofold, so no band's spins are split.", "Coordinates of k are in the reciprocal axes of the conventional cell."], "caution": "The crystal's structure or ground state is in some doubt; see the notes after the results.", "values": {"r²SCAN_gap_without_the_coupling_eV": 1.67, "r²SCAN_gap_with_the_coupling_eV": 1.67, "valence_top_at": "zone-boundary point k = (0.5, 0.5, 0.5)", "conduction_bottom_at": "Γ", "valence_spin_splitting_meV": 0, "valence_spin_splitting_coefficient_α_eV_Å": 0, "conduction_spin_splitting_meV": 0, "conduction_spin_splitting_coefficient_α_eV_Å": 0}, "structure": {"cell": {"a": 8.131, "b": 9.401, "c": 9.648, "alpha": 88.47, "beta": 71.62, "gamma": 84.77}, "sites": [["C", "2i", 0.0044, 0.3809, 0.3648], ["C", "2i", 0.0225, 0.3237, 0.8886], ["C", "2i", 0.0448, 0.4831, 0.26], ["C", "2i", 0.0796, 0.1669, 0.5002], ["C", "2i", 0.0792, 0.4173, 0.775], ["C", "2i", 0.079, 0.1366, 0.0518], ["C", "2i", 0.0921, 0.8391, 0.8507], ["C", "2i", 0.1223, 0.2731, 0.3955], ["C", "2i", 0.1361, 0.2178, 0.9259], ["C", "2i", 0.1844, 0.0241, 0.0899], ["C", "2i", 0.2227, 0.0709, 0.5003], ["C", "2i", 0.2688, 0.4161, 0.6901], ["C", "2i", 0.3178, 0.1928, 0.8243], ["C", "2i", 0.374, 0.1047, 0.3972], ["C", "2i", 0.3917, 0.3343, 0.7628], ["C", "2i", 0.4102, 0.4218, 0.8874], ["C", "2i", 0.4292, 0.6943, 0.3507], ["H", "2i", 0.0514, 0.8398, 0.4264], ["H", "2i", 0.1146, 0.6693, 0.0483], ["H", "2i", 0.1303, 0.6256, 0.5693], ["H", "2i", 0.1804, 0.4902, 0.1962], ["H", "2i", 0.2155, 0.9796, 0.5721], ["H", "2i", 0.2883, 0.3687, 0.5825], ["H", "2i", 0.2848, 0.4452, 0.9713], ["H", "2i", 0.3048, 0.526, 0.6694], ["H", "2i", 0.312, 0.1277, 0.7335], ["H", "2i", 0.34, 0.754, 0.3019], ["H", "2i", 0.3776, 0.5922, 0.391], ["H", "2i", 0.4035, 0.1327, 0.8766], ["H", "2i", 0.4357, 0.7544, 0.4442], ["H", "2i", 0.462, 0.5233, 0.8467], ["H", "2i", 0.5029, 0.0511, 0.3721], ["H", "2i", 0.4982, 0.3627, 0.9381], ["N", "2i", 0.2321, 0.8183, 0.7704], ["N", "2i", 0.2667, 0.9293, 0.122], ["S", "2i", 0.3432, 0.2524, 0.299]], "relaxed_in": "r²SCAN+rVV10", "starting_structure": "a measured one from the Crystallography Open Database"}, "ground_state": {"method": "r²SCAN+rVV10", "program": "dft", "energy_above_hull_meV_per_atom": 220, "magnetic_order": "none"}, "notes_on_the_results": {"notes": ["Without the coupling, neither edge is a threefold level that lies clear of the other bands, so no split-off energy is given.", "The remaining notes are on the crystal's structure and ground state.", "In our tests on crystals of molecules, so narrow a gap in r²SCAN+rVV10 was typically 25 to 40% narrower than HSE06's, which may itself be too narrow."]}, "run_times": {"this_property": ["r²SCAN single point, 2 runs (72 atoms): 15 s (3×3×3 k-mesh) and 42 s (64 k-points) on 16 vCPUs (Intel Xeon).", "r²SCAN single point with band energies, 3 runs (72 atoms, 3×3×3 k-mesh): from 31 s (bands at 30 k-points) to 48 s (bands at 68 k-points) on 16 vCPUs (Intel Xeon), summing to 2.1 min.", "r²SCAN+SOC single point with band energies (72 atoms, 3×3×3 k-mesh, with a search for the band edges over many further k-points): 43 s on 16 vCPUs (Intel Xeon).", "Together these used 60 vCPU-minutes."]}}